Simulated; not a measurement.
{"series": "Ions by the loss of AsH3 from AlHₙ(AsH3), in the gas", "what_changes": "the number of H ligands, n", "about": "These values are gathered from the members' own records, and the series may have further members that aren't given here. A pair of members is compared in the methods that have both. The methods disagree on it if two put it in opposite orders, each by more than any stated margin, and it's otherwise too close to tell if one is within that margin. Signs are counted likewise. A percentage is null where the mean size is within the margin. Agreement between methods doesn't show that they're right.", "quantities": [{"quantity": "the threshold at 0 K of dissociative ionisation, in eV", "methods_and_checks": ["A threshold is the least energy that an electron has to bring for the parts at rest, with no barrier or resonance calculated, and a negative one means that the step gives out energy. Single points in PySCF, in a triple-zeta basis with diffuse functions (quadruple zeta for CCSD(T)), on ωB97X-D3(BJ) structures, with a shared spin–orbit shift and, unless the value is vertical, zero-point energy. A member may never have been made. Each ion has the lowest form that any start reached. Other isomers weren't searched for, and may lie lower. The check that follows covers only the members that are marked as within it. On 16 measured thresholds of dissociative ionisation (of halomethanes, three hydrides and three carbonyls), ωB97M-V is off by a mean of 0.25 eV (2.1%), which passes the limit of 3% that was set beforehand, as do its trends."], "members": [{"member": "e⁻ + Al(AsH3) → Al⁺ + AsH3 + 2 e⁻", "ωB97M-V": 5.81, "PBE0-D3(BJ)": 6.43, "r²SCAN-D4": 6.49, "B2GP-PLYP-D3(BJ)": 6.12, "CCSD(T)": 6.14}, {"member": "e⁻ + AlH(AsH3) → AlH⁺ + AsH3 + 2 e⁻", "ωB97M-V": 8.34, "PBE0-D3(BJ)": 8.41, "r²SCAN-D4": 8.28, "B2GP-PLYP-D3(BJ)": 8.31, "CCSD(T)": 8.43}, {"member": "e⁻ + AlH2(AsH3) → AlH2⁺ + AsH3 + 2 e⁻", "ωB97M-V": 7.34, "PBE0-D3(BJ)": 7.75, "r²SCAN-D4": 7.81, "B2GP-PLYP-D3(BJ)": 7.5, "CCSD(T)": 7.52}, {"member": "e⁻ + AlH3(AsH3) → AlH3⁺ + AsH3 + 2 e⁻", "ωB97M-V": 10.79, "PBE0-D3(BJ)": 10.75, "r²SCAN-D4": 10.67, "B2GP-PLYP-D3(BJ)": 10.79, "CCSD(T)": 10.88}], "agreement": {"margin": 0.05, "all methods": {"on_each_member's_sign": {"agree": 4, "disagree": 0}, "on_each_pair's_order": {"agree": 6, "disagree": 0}}, "PBE0-D3(BJ) against ωB97M-V": {"on_each_member's_sign": {"agree": 4, "disagree": 0}, "on_each_pair's_order": {"agree": 6, "disagree": 0}, "mean_difference": 0.265, "mean_absolute_difference_as_percent_of_the_mean_size": 3.5, "mean_absolute_difference_in_changes_between_members_as_percent_of_their_mean_size": 14.6}, "r²SCAN-D4 against ωB97M-V": {"on_each_member's_sign": {"agree": 4, "disagree": 0}, "on_each_pair's_order": {"agree": 6, "disagree": 0}, "mean_difference": 0.243, "mean_absolute_difference_as_percent_of_the_mean_size": 4.1, "mean_absolute_difference_in_changes_between_members_as_percent_of_their_mean_size": 18.4}, "B2GP-PLYP-D3(BJ) against ωB97M-V": {"on_each_member's_sign": {"agree": 4, "disagree": 0}, "on_each_pair's_order": {"agree": 6, "disagree": 0}, "mean_difference": 0.11, "mean_absolute_difference_as_percent_of_the_mean_size": 1.5, "mean_absolute_difference_in_changes_between_members_as_percent_of_their_mean_size": 7.4}, "CCSD(T) against ωB97M-V": {"on_each_member's_sign": {"agree": 4, "disagree": 0}, "on_each_pair's_order": {"agree": 6, "disagree": 0}, "mean_difference": 0.173, "mean_absolute_difference_as_percent_of_the_mean_size": 2.1, "mean_absolute_difference_in_changes_between_members_as_percent_of_their_mean_size": 5.1}}}, {"quantity": "the threshold at 0 K of dissociative attachment, with the electron on what remains, in eV", "methods_and_checks": ["A threshold is the least energy that an electron has to bring for the parts at rest, with no barrier or resonance calculated, and a negative one means that the step gives out energy. Single points in PySCF, in a triple-zeta basis with diffuse functions (quadruple zeta for CCSD(T)), on ωB97X-D3(BJ) structures, with a shared spin–orbit shift and, unless the value is vertical, zero-point energy. A member may never have been made. Each ion has the lowest form that any start reached. Other isomers weren't searched for, and may lie lower. Thresholds of attachment aren't checked against measurements."], "members": [{"member": "e⁻ + Al(AsH3) → Al⁻ + AsH3", "ωB97M-V": -0.17, "PBE0-D3(BJ)": -0.16, "r²SCAN-D4": -0.26, "B2GP-PLYP-D3(BJ)": -0.06, "CCSD(T)": -0.26}, {"member": "e⁻ + AlH(AsH3) → AlH⁻ + AsH3", "ωB97M-V": 0.09, "PBE0-D3(BJ)": -0.04, "r²SCAN-D4": -0.16, "B2GP-PLYP-D3(BJ)": 0.08, "CCSD(T)": -0.06}, {"member": "e⁻ + AlH2(AsH3) → AlH2⁻ + AsH3", "ωB97M-V": -0.74, "PBE0-D3(BJ)": -0.47, "r²SCAN-D4": -0.41, "B2GP-PLYP-D3(BJ)": -0.48, "CCSD(T)": -0.69}, {"member": "e⁻ + AlH3(AsH3) → AlH3⁻ + AsH3", "ωB97M-V": 0.16, "PBE0-D3(BJ)": 0.04, "r²SCAN-D4": -0.06, "B2GP-PLYP-D3(BJ)": 0.2, "CCSD(T)": 0.05}], "agreement": {"margin": 0.05, "all methods": {"on_each_member's_sign": {"agree": 2, "disagree": 2}, "on_each_pair's_order": {"agree": 6, "disagree": 0}}, "PBE0-D3(BJ) against ωB97M-V": {"on_each_member's_sign": {"agree": 2, "disagree": 0, "too_close_to_tell": 2}, "on_each_pair's_order": {"agree": 6, "disagree": 0}, "mean_difference": 0.0075, "mean_absolute_difference_as_percent_of_the_mean_size": 45.7, "mean_absolute_difference_in_changes_between_members_as_percent_of_their_mean_size": 44.9}, "r²SCAN-D4 against ωB97M-V": {"on_each_member's_sign": {"agree": 2, "disagree": 2}, "on_each_pair's_order": {"agree": 6, "disagree": 0}, "mean_difference": -0.0575, "mean_absolute_difference_as_percent_of_the_mean_size": 76.7, "mean_absolute_difference_in_changes_between_members_as_percent_of_their_mean_size": 63.2}, "B2GP-PLYP-D3(BJ) against ωB97M-V": {"on_each_member's_sign": {"agree": 4, "disagree": 0}, "on_each_pair's_order": {"agree": 6, "disagree": 0}, "mean_difference": 0.1, "mean_absolute_difference_as_percent_of_the_mean_size": 36.2, "mean_absolute_difference_in_changes_between_members_as_percent_of_their_mean_size": 29.7}, "CCSD(T) against ωB97M-V": {"on_each_member's_sign": {"agree": 2, "disagree": 1, "too_close_to_tell": 1}, "on_each_pair's_order": {"agree": 6, "disagree": 0}, "mean_difference": -0.075, "mean_absolute_difference_as_percent_of_the_mean_size": 34.5, "mean_absolute_difference_in_changes_between_members_as_percent_of_their_mean_size": 20.9}}}]}